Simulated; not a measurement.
{"formula": "MgFe(CO3)2", "space_group": "P-1", "property": "surface energy and band edges", "of": {"face": "(0 1 1)", "termination": "2 O, with MgFeC2O2 at 0.75 Å beneath it as cut"}, "method": {"name": "r²SCAN+U (U = 2.5 eV on Fe) on a slab, with HSE06 for the band edges that are marked so", "program": "dft", "known_error": "Magnets with a gap are untested, and on ten faces of other crystals ionisation energies were on average 0.8 eV too low in r²SCAN and 0.4 eV off in HSE06, and up to 1.7 and 1.1 too low. No slab in those tests had a U."}, "notes": ["The slab was started in the crystal's magnetic order, and no other was tried at the face.", "The moments are sizes, for each element's outermost atoms, however deep those lie. Each is within a sphere whose radius is about 0.4 of its atom's shortest bond, so a change in that bond at the face changes the value by that alone.", "The cut breaks 5.8 Fe–O (2.17 Å) and 5.8 Mg–O (2.10 Å) bonds per nm², for the two new faces together.", "The slab is bare and stoichiometric. A learned potential (PET-OMat) chose its cut and starting positions, from which r²SCAN+U relaxed it, with its middle held. A reconstruction may have been missed.", "The remaining notes are on the crystal's structure and ground state.", "The crystal's structure is within 0.1 Å of space group R-3.", "In our tests on oxides, the gap in r²SCAN with a U missed measured ones by 0.5 eV on average, and was about as often too wide as too narrow.", "r²SCAN+U can choose the wrong magnetic order, or give one to a crystal that really has none.", "With a U, an order of the d orbitals can distort a crystal far more than it really does."], "caution": "Some of these results are doubtful; see the notes after them.", "values": {"surface_energy_J_per_m2": 0.57, "ionisation_energy_eV": 5.96, "electron_affinity_eV": 2.61, "ionisation_energy_hse06_eV": 6.21, "electron_affinity_hse06_eV": 2.21, "gap_at_face_eV": 3.35, "tensile_surface_stress_averaged_over_directions_N_per_m": 1.2, "outer_atoms_move_out_from_slab_middle_A": {"O": -0.04}, "moment_within_spheres_of_topmost_atoms_μB": {"Fe": 3.42}, "their_moment_within_spheres_in_the_crystal_μB": {"Fe": 3.51}}, "structure": {"cell": {"a": 4.648, "b": 4.678, "c": 5.712, "alpha": 90.54, "beta": 113.68, "gamma": 119.73}, "sites": [["Mg", "1a", 0, 0, 0], ["Fe", "1g", 0, 0.5, 0.5], ["C", "2i", 0.496, 0.7484, 0.2454], ["O", "2i", 0.2249, 0.2449, 0.7552], ["O", "2i", 0.2246, 0.4709, 0.2464], ["O", "2i", 0.4863, 0.0179, 0.2447]], "relaxed_in": "r²SCAN+U (U = 2.5 eV on Fe)", "starting_structure": "a calculated one from the Materials Project", "slab": {"atoms": 120, "thickness_A": 16.6, "surface_cell": {"a": 4.65, "b": 14.83, "gamma": 89.8}}}, "ground_state": {"method": "r²SCAN+U", "program": "dft", "energy_above_hull_meV_per_atom": 0, "magnetic_order": "antiferromagnetic", "kind_of_order_is_decided_in_this_method": false}, "notes_on_the_results": {"notes": ["Those differ slightly, which adds to the error of any difference between the runs, and can by itself fail a check.", "In HSE06 the crystal and the slab may have their open shells in different states, so its band edges are less sure.", "In the slab's middle, the orbitals that have a U started from the crystal's own filling. Near its faces they went on from a thinner slab's, which had started from that too. The free atoms were slightly shaken. Some or all of the outer Fe ions ended in another filling than the crystal's. The outer ions' other fillings weren't searched, and one may lie lower.", "The remaining notes are on the crystal's structure and ground state.", "The crystal's relaxation began in space group R-3 with 10 atoms in the primitive cell, and didn't keep that symmetry.", "The magnetic order is undecided, since the lowest states are too close to rank with confidence.", "The gap depends on the order: in r²SCAN+U and on the same k-points, another state, with a net moment of 4.0 μB per formula unit, has a gap that is 0.20 eV narrower."]}, "run_times": {"this_property": ["The learned potential PET-OMat, first guess at the structure, which DFT may not use (20 atoms): 7 s on 4 vCPUs (Intel Xeon).", "The learned potential PET-OMat, screening and relaxations of candidate slabs, 4 runs: from 94 s (at most 96 atoms, 1 face) to 9.8 min (at most 200 atoms, 2 faces) on 16 vCPUs, summing to 18 min.", "r²SCAN+U relaxation in a fixed cell, 8 runs (spin-polarised): from 49 s (20 atoms, 81 k-points, 6 steps) to 6.7 min (120 atoms, 8 k-points, cell with vacuum, 6 steps) on 16 vCPUs (AMD EPYC), summing to 23 min.", "r²SCAN+U single point, 12 runs (spin-polarised): from 11 s (20 atoms, 81 k-points) to 2.5 min (120 atoms, 10 k-points, cell with vacuum) on 16 vCPUs (AMD EPYC), summing to 14 min.", "r²SCAN+U single point with band energies, 4 runs (spin-polarised): from 10 s (20 atoms, 48 k-points, bands at 1 k-point) to 5.5 min (120 atoms, 10 k-points, bands at 22 k-points, cell with vacuum) on 16 vCPUs (AMD EPYC), summing to 16 min.", "r²SCAN+U single point with band energies (20 atoms, 30 k-points, bands at 1 k-point, spin-polarised): 13 s on 4 vCPUs (AMD EPYC).", "HSE06 single point with band energies (20 atoms, 30 k-points, bands at 3 k-points, spin-polarised): 54 s on 16 vCPUs (AMD EPYC).", "HSE06 single point, with its SCF unconverged, 2 runs (80 atoms, spin-polarised, cell with vacuum): 7.8 min (3 k-points) and 18 min (4 k-points) on 16 vCPUs (AMD EPYC).", "HSE06 single point (80 atoms, 3 k-points, spin-polarised, cell with vacuum): 3.0 h on 16 vCPUs (AMD EPYC).", "HSE06 single point, unfinished, 2 runs (80 atoms, 4 k-points, spin-polarised, cell with vacuum): 5.0 to 6.3 h each on 16 vCPUs (AMD EPYC).", "r²SCAN+U relaxation in a fixed cell, with its SCF unconverged (80 atoms, 4 k-points, spin-polarised, cell with vacuum): 8.1 min on 16 vCPUs (AMD EPYC).", "r²SCAN+U relaxation in a fixed cell (80 atoms, 4 k-points, spin-polarised, cell with vacuum, 8 steps): 44 min on 32 vCPUs (AMD EPYC).", "Together these used 279 vCPU-hours.", "These runs were for 3 cuts of its faces together."]}}